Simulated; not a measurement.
{"step": "Ir(cyclo[C(CH2CH2)CHCHCHCH])* → Ir* + cyclo[C(CH2CH2)CHCHCHCH]*", "face": "Ir(100)", "about": "Part of a network of reactions for the thermal atomic layer deposition of Ir on itself. The slab was cut from the crystal at rev-vdW-DF2's lattice (a = 3.859 Å), and is 7.7 Å thick, with its lowest 60% of atoms held. In rev-vdW-DF2 its surface energy is 22% above that of the lowest face that was tried, (111). In rev-vdW-DF2's tests of this slab with Cl, CO and an adatom, a finer k-mesh than the energies' moved an energy of adsorption by up to 0.009 eV (0.5%), a wider cell (where the site was the same) by 0.02 eV (0.9%), and more held layers by 0.06 eV (3.3%), where the percentages are of those energies' mean size. This face is as it was cut. A real clean Ir(100) takes on a denser, nearly hexagonal top layer, which many adsorbates undo, and which wasn't calculated.", "method": "Plane-wave PAW DFT in our DFT code. rev-vdW-DF2 made the structures and vibrations, from starts that learned potentials proposed, and r²SCAN+rVV10, optB88-vdW and RPBE are single points on those structures. optB88-vdW is close kin to rev-vdW-DF2, so their agreement shows little, and RPBE has no dispersion, so it binds large fragments too weakly. A star marks what is adsorbed. Each fragment is alone in its cell on a clean face, where a film that grows is crowded and rough. Energies are electronic, with no zero-point energy unless they say so. The slab is Ir80, with its lowest 48 atoms held, in a cell of 1.19 nm² by 25 Å, with a dipole correction. Its k-mesh is 2×2 shifted for structures and 3×3 shifted for energies, which are extrapolated from a Gaussian smearing of 0.2 eV. Each energy had a search for lower electronic states. rev-vdW-DF2's also tested for a magnet, and the other methods have spin only where it found one. Wavenumbers are with the slab held still, so by the reduced mass the stretch of a bond to one of its atoms is too low, by up to about half where that atom is much the lighter. Reactants and products are each at their lowest found, and apart, from runs that aren't among those timed here. Atoms count as bonded within 1.22 times the sum of their covalent radii plus 0.1 Å, and hollows of different stacking aren't told apart.", "search": "The learned potential PET-MAD began 32 scans, and refined the lowest, which it also tried at 24 other places. Another learned potential climbed from 32 copies of the lowest tops. A second search began from a low pose of Ir(cyclo[C(CH2CH2)CHCHCHCH])* that DFT had relaxed, and DFT also tried pulling that apart. DFT tried 4 of the lowest paths, and a lower one may exist. Moves between sites and conformers are taken to be faster than the step. One calculator jumped between all these structures, which is the likely cause of any warning on its trajectory's energy.", "known_errors": ["Against 15 barriers of small molecules on Ru, Rh, Ir and NiAl, derived from measurements (three are those of functionals that match molecular beams, one of them RPBE), the mean absolute error was 0.41 eV (46% of the mean size) in rev-vdW-DF2, 0.50 (55%) in r²SCAN+rVV10, 0.35 (39%) in optB88-vdW and 0.16 (18%) in RPBE. On average rev-vdW-DF2 put the 7 from the gas 0.56 eV (77%) too low, the 5 splittings on the surface 0.29 eV (31%) too low and the 3 recombinations 0.28 eV (22%) too high. In rev-vdW-DF2, 29 differences between them of over 0.2 eV (0.87 on average) were 58% off, and 86% had the right sign. So rev-vdW-DF2 missed our pass mark (0.2 eV and 25%, with differences under 50% off and 85% right in sign). RPBE met it. Trends between faces are barely tested. No measured case had a halogen, a precursor or a large ligand, or was on Mo or a silicide.", "In all 26 whole reactions that were checked against tabulated enthalpies (of metal halides, carbonyls and RuO₄), all four methods put the way from the gaseous precursor to the film too far uphill, by a mean 1.6 to 1.9 eV a molecule (47% to 57% of the mean size). Their spread doesn't show this error, and how it's shared among the steps is unknown.", "A random 162 steps were searched again on PET-MAD alone, about three times as hard and from another seed. In rev-vdW-DF2 its top was over 0.1 eV lower (about 14% of a typical barrier) in 24, and that much higher in 11. Only 10 of the lower ones were converged saddles that lead to the products, and those were at most 0.5 eV lower.", "As a test of the program alone, VASP made r²SCAN+rVV10 single points on the same structures for 1099 steps of smaller fragments without spin. Its barriers differed from our DFT code's by a mean 0.004 eV (0.6% of their mean size), and by at most 0.03."], "outcome": "On the lowest proposed path DFT couldn't converge this step's saddle, so the barrier is only an estimate, which may be too high or too low. The top is no stationary point: DFT relaxed it with its reacting coordinates held where PET-MAD's path was highest, and with springs on any other bond within the adsorbate that was about to part. ", "reaction_energy_eV": {"rev-vdW-DF2": -0.01, "r²SCAN+rVV10": 0.02, "optB88-vdW": -0.02, "RPBE": 0.09, "range": "0.11 eV, of values near zero (0.04 eV without RPBE)", "signs": "too near zero to tell"}, "in_rev-vdW-DF2": {"apart": {"Ir(cyclo[C(CH2CH2)CHCHCHCH])*": "Ir to 4 Ir; C to 1 Ir (×5)", "Ir*": "Ir to 4 Ir", "cyclo[C(CH2CH2)CHCHCHCH]*": "C to 1 Ir (×6)"}, "at_the_top": {"bonds_to_the_slab_Å": {"Ir1–Ir(s)": [2.46, 2.48, 2.5, 2.61], "C2–Ir(s)": [2.1], "C8–Ir(s)": [2.2], "C9–Ir(s)": [2.4], "C11–Ir(s)": [2.21], "C13–Ir(s)": [2.13], "C15–Ir(s)": [2.16]}, "own_bonds_Å": {"C2–C5": 1.52, "C5–C8": 1.52, "C8–C9": 1.47, "C9–C11": 1.44, "C11–C13": 1.49, "C8–C15": 1.5, "C13–C15": 1.5}, "bader_charge_e": -0.36, "bader_charges_e": {"Ir1": -0.14, "C2": -0.09, "C5": 0.06, "C8": -0.07, "C9": -0.1, "C11": -0.09, "C13": -0.1, "C15": -0.1}, "work_function_eV": {"clean": 5.81, "with_it": 4.65}, "d_band_centre_of_the_bonded_atoms_when_clean_eV": -2.02, "largest_move_of_a_slab_atom_Å": 0.86, "structure_Å": "Ir1 0.00 0.00 1.60; C2 -1.99 -2.24 2.63; H3 -2.90 -2.85 2.62; H4 -2.15 -1.40 3.32; C5 -0.78 -3.07 3.04; H6 0.12 -2.43 3.07; H7 -0.92 -3.47 4.06; C8 -0.46 -4.24 2.12; C9 -1.26 -5.47 2.14; H10 -2.28 -5.50 2.51; C11 -0.39 -6.62 2.11; H12 -0.65 -7.57 2.59; C13 1.02 -6.16 2.02; H14 1.77 -6.65 2.65; C15 0.98 -4.66 2.02; H16 1.69 -4.14 2.67; Ir(s) -1.70 -1.51 0.67; Ir(s) -1.27 1.49 0.04; Ir(s) 1.51 -1.21 0.04; Ir(s) 1.47 1.49 0.04; Ir(s) -1.23 -3.95 0.08; Ir(s) -1.27 -6.72 0.09; Ir(s) 1.49 -6.68 0.01; Ir(s) 1.49 -3.97 0.03"}}, "notes": ["Another path has a saddle in rev-vdW-DF2, at +0.77 eV from this top."], "doubts": ["Some of these results are doubtful; see the notes after them."], "notes_on_the_results": {"doubts": ["Ir(cyclo[C(CH2CH2)CHCHCHCH])* has a ring that lies on the slab, and holds its Ir by only one carbon, so it's well on the way to splitting.", "The top moves an atom of the slab by 0.86 Å, so it doesn't simply lie on the face as that was cut."]}, "run_times": ["a search for a fragment's poses with the learned potential PET-MAD (96 atoms): 711 s on 16 vCPUs (AMD EPYC).", "a search for a step's saddles with the learned potential PET-MAD, 2 runs (96 atoms): 2,491 to 2,774 s each on 16 vCPUs (AMD EPYC, Intel Xeon).", "rev-vdW-DF2 search for a saddle and its ends in our DFT code, with the learned potential PET-MAD choosing the steps, 4 runs (96 atoms): 788 to 2,405 s each on 16 vCPUs (AMD EPYC, Intel Xeon).", "rev-vdW-DF2 relaxation of a slab in our DFT code (80 atoms): 58 s on 16 vCPUs (Intel Xeon).", "rev-vdW-DF2 single point on a slab in our DFT code, with a search for lower electronic states, 3 runs (80 to 96 atoms): 29 to 641 s each on 16 vCPUs (AMD EPYC, Intel Xeon).", "r²SCAN+rVV10 single point on a slab in our DFT code, with a search for lower electronic states, 2 runs (80 to 96 atoms): 193 to 680 s each on 16 vCPUs (AMD EPYC, Intel Xeon).", "optB88-vdW single point on a slab in our DFT code, with a search for lower electronic states, 2 runs (80 to 96 atoms): 49 to 157 s each on 16 vCPUs (AMD EPYC, Intel Xeon).", "RPBE single point on a slab in our DFT code, with a search for lower electronic states, 2 runs (80 to 96 atoms): 56 to 71 s each on 16 vCPUs (AMD EPYC, Intel Xeon).", "searches for saddles and their ends with a learned potential, and not DFT (96 atoms): 25 s on one shared H100.", "rev-vdW-DF2 force constants of an adsorbate by finite differences in our DFT code, 3 runs (96 atoms): 938 to 1,420 s each on 16 vCPUs (AMD EPYC, Intel Xeon)."]}